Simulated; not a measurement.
{"material": "ZnO, as a (0001) film at 0% biaxial strain", "series": ["Wurtzites, in a cell of 48 formula units, as a film at 0% strain: the host changes", "ZnO, in a cell of 48 formula units, as a film: the strain changes"], "method": "Plane-wave PAW DFT in our DFT code, with static nuclei, in a neutral periodic cell of 48 formula units, Zn48O48. Structures were searched with the learned potential PET-MAD, which also proposed the steps, and relaxed on r²SCAN+rVV10's forces at the k-point (¼, ¼, ¼). Values in r²SCAN, PBEsol and LDA are each relaxed again in that functional, on its own lattice, and HSE06's are single points on the r²SCAN+rVV10 structures. Energies, gaps and charges are taken on four k-points that include Γ, after a search for lower electronic states, which also tries spin in the main method, and in the others if the gap is narrow. A gap is between the last filled and the first empty level there, a defect's included. The smooth cutoff is centred at 570 eV, or 510 eV in HSE06. The film is a bulk cell with no surfaces, whose plane is held at this strain from the same composition's stress-free wurtzite phase (positive is tensile). Its height is free. The RPA (with screening to 400 eV) is a single point on r²SCAN's orbitals, with the r²SCAN+rVV10 structures folded back to their small cells (8×8×5 k-points for 4 atoms). Coordinations are Hoppe's effective ones, with their weighted bond lengths. Uniform reversal is a climbing elastic band on which the columns of atoms along c are held in step. The atoms are otherwise free. A barrier is its top over the starting state. That top wasn't tested for a second unstable direction, so a lower way may lie beside it. The polarisation is half the charge that a reversal moves along c, by Berry phases. Those phases, and the images' and the reversed state's energies, are at (¼, ¼, ¼). The steepest slope is the field along c at which the band's own path would run downhill throughout. Nothing is relaxed in a field, so it only estimates the intrinsic coercive field. Real films switch by nuclei and moving walls, at lower fields. The free path holds no atoms, and its barrier depends on the cell's size. It was searched with PET-MAD, on which its way between the saddles rests. The other methods have only the saddle that is highest in the main one.", "known_errors": ["The checks against measurements give mean differences, for r²SCAN+rVV10 unless another method is named. Our marks were set beforehand. A value's is in brackets, and changes between compositions or stresses have to be within 50% of their size, with 80% going the right way.", "The polarisation, against the remanent one of AlScN, AlBN, AlYN, AlGdN, GaScN and ZnMgO films: 7% off on 15 values (mark 10%); the changes are 37% off; 6 of 6 go the right way. This met our marks.", "The steepest slope of a uniform reversal's energy against its polarisation, in stress-free cells, against alloy films' coercive fields: 4.0 times as large on 9 values (mark 50%). This missed our marks. In clamped AlScN it's 6 times. Films switch by nuclei and moving walls.", "That slope's relative changes, against those of coercive fields: the changes are 39% off; 12 of 14 go the right way. This met our marks.", "Barriers have no measured values. Other dopants weren't checked, nor the effects of vacancies.", "VASP's r²SCAN+rVV10 differs by 1% on 6 barriers (of 228 meV per formula unit on average).", "In undoped crystals, on 24 barriers (of 409 meV per formula unit on average), the differences from the RPA are 3% for r²SCAN+rVV10, 4% for r²SCAN, 8% for PBEsol, 4% for LDA and 2% for HSE06.", "The free path is searched twice, the second time harder, and the lower sound one is kept. ", "Our DFT code warns that the Berry phases' mesh is coarse, but 2×2×4 k-points changed 7 polarisations by 0.2% at most.", "Another quasi-random arrangement of the dopants changed 12 uniform barriers by 4% on average, and 19 meV per formula unit at most."], "starting_state": {"r²SCAN+rVV10": {"a_A": 3.225, "c_A": 5.197, "c_over_a": 1.611, "mean_u": 0.3795, "least_and_most_buckling_of_a_column_A": [0.63, 0.63], "volume_per_cation_site_A3": 23.41, "by_element": {"Zn": {"coordination": 4.0, "bond_A": 1.967, "bader_charge_e": 1.29}, "O": {"coordination": 4.0, "bond_A": 1.967, "bader_charge_e": -1.29}}, "mean_stress_in_the_plane_GPa": 0.0}, "gap_eV": {"r²SCAN+rVV10": 1.21, "HSE06": 2.57}}, "uniform_reversal": {"by the layered hexagonal structure": {"motion": "Each buckled layer flattens, and buckles the other way.", "barrier_meV_per_formula_unit": {"r²SCAN+rVV10": 251.5, "r²SCAN": 249.1, "PBEsol": 247.0, "LDA": 268.8, "HSE06": 286.3, "RPA@r²SCAN": 278.1}, "polarisation_uC_per_cm2": {"r²SCAN+rVV10": 85.5, "r²SCAN": 84.9, "PBEsol": 85.6, "LDA": 88.1}, "steepest_slope_as_a_field_there_and_back_MV_per_cm": {"r²SCAN+rVV10": [28.6, 28.5], "r²SCAN": [28.5, 28.4], "PBEsol": [28.2, 28.2], "LDA": [30.8, 30.7]}, "reversed_state's_energy_meV_per_formula_unit": {"r²SCAN+rVV10": 0.0, "r²SCAN": 0.0, "PBEsol": 0.0, "LDA": 0.0}, "r²SCAN+rVV10": {"anions'_mean_travel_against_the_cations_A": 1.252, "effective_charge_of_an_anion_over_that_travel_e": -1.99, "images": {"charge_switched_uC_per_cm2": [0.0, 7.2, 18.2, 32.9, 49.3, 66.9, 85.5, 104.6, 121.6, 137.2, 152.1, 163.4, 170.9], "energy_meV_per_formula_unit": [0.0, 13.9, 52.0, 110.4, 176.3, 230.4, 251.8, 229.1, 176.5, 113.7, 54.3, 14.5, 0.0], "largest_force_left_eV_per_A": 0.03}}, "top": {"r²SCAN+rVV10": {"a_A": 3.225, "c_A": 4.827, "c_over_a": 1.496, "mean_u": 0.5001, "least_and_most_buckling_of_a_column_A": [0.0, 0.0], "volume_per_cation_site_A3": 21.74, "by_element": {"Zn": {"coordination": 3.1, "bond_A": 1.872, "bader_charge_e": 1.31}, "O": {"coordination": 3.1, "bond_A": 1.872, "bader_charge_e": -1.31}}, "mean_stress_in_the_plane_GPa": -21.2}, "gap_eV": {"r²SCAN+rVV10": 1.43, "HSE06": 2.86}}}}, "lowest_free_path_found": {"search": "PET-MAD relaxed 10 paths, towards 1 reversed state. The one that was kept, by its r²SCAN+rVV10 top, began as the route by the layered hexagonal structure, taken by single columns. It has 20 high summits in PET-MAD, of which r²SCAN+rVV10 refined 1.", "barrier_meV_per_formula_unit": {"r²SCAN+rVV10": 69.5, "r²SCAN": 63.7, "PBEsol": 61.4, "LDA": 69.4, "HSE06": 60.4}, "r²SCAN+rVV10": {"barrier_eV_per_cell": 3.34, "barrier_over_the_lowest_uniform_one": 0.28, "columns_at_the_top": {"under a fifth of the way": 17, "on their way": 1, "over four fifths of the way": 6}}, "top": {"r²SCAN+rVV10": {"a_A": 3.225, "c_A": 5.276, "c_over_a": 1.636, "mean_u": 0.4397, "least_and_most_buckling_of_a_column_A": [-0.62, 0.67], "volume_per_cation_site_A3": 23.77, "by_element": {"Zn": {"coordination": 3.9, "bond_A": 1.957, "bader_charge_e": 1.29}, "O": {"coordination": 3.9, "bond_A": 1.957, "bader_charge_e": -1.29}}, "mean_stress_in_the_plane_GPa": -1.9}, "gap_eV": {"r²SCAN+rVV10": 1.21, "HSE06": 2.58}}}, "changes": {"from": "ZnO, stress-free", "the barrier to uniform reversal by the layered hexagonal structure, in meV per formula unit": {"r²SCAN+rVV10": 143.9, "r²SCAN": 130.3, "PBEsol": 125.3, "LDA": 144.4, "HSE06": 155.1, "RPA@r²SCAN": 171.4, "methods_agree_on_the_sign": "yes"}, "the barrier on the lowest free path found, in meV per formula unit": {"r²SCAN+rVV10": 2.6, "r²SCAN": 1.8, "PBEsol": 1.6, "LDA": 2.2, "HSE06": 4.7, "methods_agree_on_the_sign": "too close to tell"}, "the polarisation that reverses by the layered hexagonal structure, in μC/cm²": {"r²SCAN+rVV10": 0.1, "r²SCAN": 0.0, "PBEsol": 0.0, "LDA": -0.2, "methods_agree_on_the_sign": "too close to tell"}}, "r²SCAN+rVV10_structure_at_the_top_by_the_layered_hexagonal_structure": {"cell_A": [[9.676, 0.0, 0.0], [0.0, 11.173, 0.0], [0.0, 0.0, 9.653]], "fractional_positions": {"Zn": "0.0000 0.0000 0.9699; 0.1667 0.2500 0.9699; 0.0000 0.1667 0.2199; 0.1667 0.4167 0.2199; 0.0000 0.0000 0.4699; 0.1667 0.2500 0.4699; 0.0000 0.1667 0.7199; 0.1667 0.4167 0.7199; 0.0000 0.5000 0.9699; 0.1667 0.7500 0.9699; 0.0000 0.6667 0.2199; 0.1667 0.9167 0.2199; 0.0000 0.5000 0.4699; 0.1667 0.7500 0.4699; 0.0000 0.6667 0.7199; 0.1667 0.9167 0.7199; 0.3333 0.0000 0.9699; 0.5000 0.2500 0.9699; 0.3333 0.1667 0.2199; 0.5000 0.4167 0.2199; 0.3333 0.0000 0.4699; 0.5000 0.2500 0.4699; 0.3333 0.1667 0.7199; 0.5000 0.4167 0.7199; 0.3333 0.5000 0.9699; 0.5000 0.7500 0.9699; 0.3333 0.6667 0.2199; 0.5000 0.9167 0.2199; 0.3333 0.5000 0.4699; 0.5000 0.7500 0.4699; 0.3333 0.6667 0.7199; 0.5000 0.9167 0.7199; 0.6667 0.0000 0.9699; 0.8333 0.2500 0.9699; 0.6667 0.1667 0.2199; 0.8333 0.4167 0.2199; 0.6667 0.0000 0.4699; 0.8333 0.2500 0.4699; 0.6667 0.1667 0.7199; 0.8333 0.4167 0.7199; 0.6667 0.5000 0.9699; 0.8333 0.7500 0.9699; 0.6667 0.6667 0.2199; 0.8333 0.9167 0.2199; 0.6667 0.5000 0.4699; 0.8333 0.7500 0.4699; 0.6667 0.6667 0.7199; 0.8333 0.9167 0.7199", "O": "0.0000 0.0000 0.2199; 0.1667 0.2500 0.2199; 0.0000 0.1667 0.4699; 0.1666 0.4167 0.4699; 0.0000 0.0000 0.7199; 0.1667 0.2500 0.7199; 0.0000 0.1667 0.9699; 0.1666 0.4167 0.9699; 0.0000 0.5000 0.2199; 0.1667 0.7500 0.2199; 0.0000 0.6667 0.4699; 0.1666 0.9167 0.4699; 0.0000 0.5000 0.7199; 0.1667 0.7500 0.7199; 0.0000 0.6667 0.9699; 0.1666 0.9167 0.9699; 0.3334 0.0000 0.2199; 0.5000 0.2500 0.2199; 0.3333 0.1667 0.4699; 0.5000 0.4167 0.4699; 0.3334 0.0000 0.7199; 0.5000 0.2500 0.7199; 0.3333 0.1667 0.9699; 0.5000 0.4167 0.9699; 0.3334 0.5000 0.2199; 0.5000 0.7500 0.2199; 0.3333 0.6667 0.4699; 0.5000 0.9167 0.4699; 0.3334 0.5000 0.7199; 0.5000 0.7500 0.7199; 0.3333 0.6667 0.9699; 0.5000 0.9167 0.9699; 0.6667 0.0000 0.2199; 0.8334 0.2500 0.2199; 0.6666 0.1667 0.4699; 0.8333 0.4167 0.4699; 0.6667 0.0000 0.7199; 0.8334 0.2500 0.7199; 0.6666 0.1667 0.9699; 0.8333 0.4167 0.9699; 0.6667 0.5000 0.2199; 0.8334 0.7500 0.2199; 0.6666 0.6667 0.4699; 0.8333 0.9167 0.4699; 0.6667 0.5000 0.7199; 0.8334 0.7500 0.7199; 0.6666 0.6667 0.9699; 0.8333 0.9167 0.9699"}}, "run_times": ["one route's r²SCAN+rVV10 relaxations and elastic bands in our DFT code, with starts and steps from PET-MAD (96 atoms): 628 s on 4 vCPUs (AMD EPYC).", "a search for paths with PET-MAD, and its r²SCAN+rVV10 saddles in our DFT code (96 atoms): 1,634 s on 8 vCPUs (AMD EPYC).", "a search for paths with PET-MAD, and its r²SCAN+rVV10 saddles in our DFT code (96 atoms): 3,523 s on 16 vCPUs (AMD EPYC).", "r²SCAN+rVV10 single points in our DFT code, with a search for lower electronic states and Bader charges (96 atoms): 247 s on 8 vCPUs (AMD EPYC).", "the phases, bands and saddle relaxed again in r²SCAN, in our DFT code, with steps from PET-MAD (96 atoms): 575 s on 4 vCPUs (AMD EPYC).", "r²SCAN single points in our DFT code, with a search for lower electronic states (96 atoms): 58 s on 8 vCPUs (AMD EPYC).", "the phases, bands and saddle relaxed again in PBEsol, in our DFT code, with steps from PET-MAD (96 atoms): 548 s on 4 vCPUs (AMD EPYC).", "PBEsol single points in our DFT code, with a search for lower electronic states (96 atoms): 41 s on 8 vCPUs (AMD EPYC).", "the phases, bands and saddle relaxed again in LDA, in our DFT code, with steps from PET-MAD (96 atoms): 488 s on 4 vCPUs (AMD EPYC).", "LDA single points in our DFT code, with a search for lower electronic states (96 atoms): 47 s on 8 vCPUs (AMD EPYC).", "HSE06 single points in our DFT code, with a search for lower electronic states (96 atoms): 27 s on one H100.", "single point with r²SCAN, then the RPA, in our DFT code, 3 runs (4 atoms): 15 to 17 s each on one H200.", "r²SCAN+rVV10 single points in our DFT code, with a search for lower electronic states and Berry phases (96 atoms): 163 s on 8 vCPUs (AMD EPYC).", "r²SCAN single points in our DFT code, with a search for lower electronic states and Berry phases (96 atoms): 125 s on 8 vCPUs (AMD EPYC).", "PBEsol single points in our DFT code, with a search for lower electronic states and Berry phases (96 atoms): 96 s on 8 vCPUs (AMD EPYC).", "LDA single points in our DFT code, with a search for lower electronic states and Berry phases (96 atoms): 86 s on 8 vCPUs (AMD EPYC)."]}